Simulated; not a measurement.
{"formula": "Cs2ZnPb", "space_group": "Cmcm", "property": "spin–orbit splittings at the band edges", "method": {"name": "r²SCAN with spin–orbit coupling", "program": "dft", "known_error": "In our tests on 11 semiconductors with no atom heavier than tellurium, r²SCAN's split-off energies were typically 5% under the measured ones (in Carrier and Wei, arXiv:cond-mat/0403409), while its gaps are usually too narrow, and its spin splittings have had only one test against measurement (Sakano et al., arXiv:1205.3005)."}, "notes": ["The bands, and so the gap, were made self-consistent with spin–orbit coupling, with no atom moved.", "The crystal has an inversion, which with time reversal keeps every level twofold, so no band's spins are split.", "Coordinates of k are in the reciprocal axes of the conventional cell."], "caution": "The crystal's structure or ground state is in some doubt; see the notes after the results.", "values": {"r²SCAN_gap_without_the_coupling_eV": 0.69, "r²SCAN_gap_with_the_coupling_eV": 0.7, "valence_top_at": "near k = (0, 0.46, 0.37)", "conduction_bottom_at": "Γ", "valence_spin_splitting_meV": 0, "valence_spin_splitting_coefficient_α_eV_Å": 0, "conduction_spin_splitting_meV": 0, "conduction_spin_splitting_coefficient_α_eV_Å": 0}, "structure": {"cell": {"a": 12.179, "b": 8.303, "c": 7.173}, "sites": [["Cs", "8g", 0.1646, 0.3354, 0.25], ["Zn", "4a", 0, 0, 0], ["Pb", "4c", 0, 0.7651, 0.25]], "relaxed_in": "r²SCAN", "starting_structure": "a calculated one from the Open Quantum Materials Database"}, "ground_state": {"method": "r²SCAN", "program": "dft", "energy_above_hull_meV_per_atom": 0, "magnetic_order": "none"}, "notes_on_the_results": {"notes": ["Without the coupling, neither edge is a threefold level that lies clear of the other bands, so no split-off energy is given.", "The remaining notes are on the crystal's structure and ground state.", "Spin–orbit coupling narrows the gap in r²SCAN little, if at all. In our tests on such compounds of Pb, Bi or Po, that gap was typically 20 to 30% narrower than HSE06's, which may itself be too wide."]}, "run_times": {"this_property": ["r²SCAN+SOC single point with band energies (8 atoms, 48 k-points, with a search for the band edges over many further k-points): 8 s on 16 vCPUs (AMD EPYC)."]}}